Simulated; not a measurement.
{"formula": "K2Mg2Be3F12", "space_group": "P2_13", "property": "phonon spectrum", "method": {"name": "harmonic phonons by finite displacements in r²SCAN", "program": "Our DFT code for the forces and phonopy 4.13 for the interpolation, with our own scripts for the force constants and sums", "known_error": "In our tests of r²SCAN, 11 of 136 crystals with a measured structure had an imaginary mode, and in 7 crystals whose lowest mode was at 20i to 73i cm⁻¹, VASP's lay within 9 cm⁻¹ of it."}, "notes": ["The force constants are from frozen waves at 4 distinct wavevectors, on a superlattice that is at least 19 Å across.", "The LO–TO splitting is from Born charges and ε∞ found by perturbation theory in our DFT code with r²SCAN.", "The optical frequencies at Γ are without the shift of the longitudinal modes.", "The zone's boundary is listed only where a wave doubles the cell.", "The dispersion's lines are in the reciprocal axes of the conventional cell, and run from Γ up to the wave that doubles the primitive cell. A point with * is interpolated, which is least sure for the lowest branches, and can make a real mode imaginary. At ζ = 0 the longitudinal modes have their shift for that direction. A mode with * that lies below the lowest calculated one may be the interpolation's own error. Only the lowest and the highest modes are listed, and … stands for the rest.", "A negative frequency is an imaginary one.", "The remaining notes are on the crystal's structure and ground state.", "The gap of a halide in r²SCAN is typically 25 to 35% too narrow, by our tests."], "caution": "Some of these results are doubtful; see the notes after them.", "values": {"has_imaginary_modes": true, "most_imaginary_frequency_cm-1": -22, "most_imaginary_at": "M", "highest_frequency_cm-1": 940, "optical_frequencies_at_gamma_cm-1": [-5, -5, -5, 27, 27, 51, 51, 51, 61, 61, 61, 63, 63, 64, 64, 64, 72, 73, 74, 74, 74, 80, 80, 81, 81, 81, 85, 85, 85, 95, 95, 95, 95, 95, 97, 97, 97, 100, 102, 102, 102, 106, 106, 110, 110, 110, 116, 117, 118, 118, 118, 129, 129, 129, 136, 136, 146, 149, 149, 149, 155, 155, 155, 161, 161, 161, 168, 168, 168, 176, 176, 176, 177, 177, 179, 179, 179, 179, 191, 191, 191, 194, 197, 197, 200, 200, 200, 210, 210, 210, 222, 222, 222, 245, 245, 245, 252, 252, 253, 253, 253, 259, 263, 263, 263, 272, 272, 272, 278, 282, 282, 282, 290, 290, 290, 290, 290, 300, 300, 300, 315, 315, 317, 317, 317, 317, 325, 325, 325, 338, 343, 343, 343, 352, 352, 356, 356, 356, 364, 364, 364, 399, 399, 399, 417, 417, 417, 420, 420, 430, 430, 430, 430, 430, 446, 446, 446, 460, 467, 469, 469, 469, 473, 473, 473, 480, 480, 480, 487, 493, 493, 493, 502, 502, 502, 502, 502, 626, 626, 626, 636, 636, 636, 636, 636, 638, 638, 638, 638, 783, 783, 786, 786, 786, 796, 796, 796, 816, 816, 816, 819, 828, 828, 835, 835, 835, 848, 848, 848, 850, 865, 865, 865, 868, 868, 875, 875, 875, 903, 905, 905, 905, 928, 928, 928], "highest_longitudinal_frequency_at_gamma_cm-1": 938, "frequencies_at_zone_boundary_cm-1": {"M": [-22, -22, -17, -17, 26, 26, 42, 42, 54, 54, 59, 59, 62, 62, 65, 65, 69, 69, 71, 71, 76, 76, 79, 79, 81, 81, 83, 83, 86, 86, 88, 88, 92, 92, 94, 94, 97, 97, 98, 98, 106, 106, 109, 109, 111, 111, 112, 112, 117, 117, 118, 118, 120, 120, 124, 124, 131, 131, 141, 141, 141, 141, 148, 148, 153, 153, 159, 159, 160, 160, 167, 167, 172, 172, 176, 176, 176, 176, 184, 184, 187, 187, 191, 191, 198, 198, 199, 199, 205, 205, 208, 208, 219, 219, 230, 230, 239, 239, 242, 242, 247, 247, 251, 251, 259, 259, 267, 267, 273, 273, 275, 275, 278, 278, 283, 283, 289, 289, 297, 297, 301, 301, 310, 310, 315, 315, 316, 316, 327, 327, 327, 327, 337, 337, 341, 341, 349, 349, 359, 359, 372, 372, 380, 380, 395, 395, 408, 408, 411, 411, 420, 420, 430, 430, 434, 434, 448, 448, 452, 452, 462, 462, 465, 465, 466, 466, 471, 471, 486, 486, 488, 488, 495, 495, 497, 497, 502, 502, 505, 505, 620, 620, 621, 621, 635, 635, 637, 637, 643, 643, 644, 644, 782, 782, 784, 784, 793, 793, 803, 803, 808, 808, 830, 830, 834, 834, 835, 835, 840, 840, 842, 842, 859, 859, 866, 866, 872, 872, 874, 874, 893, 893, 911, 911, 928, 928, 940, 940], "X": [-16, -16, -7, -7, 30, 30, 45, 45, 51, 51, 53, 53, 58, 58, 65, 65, 68, 68, 71, 71, 74, 74, 78, 78, 79, 79, 82, 82, 85, 85, 87, 87, 89, 89, 93, 93, 95, 95, 97, 97, 104, 104, 105, 105, 110, 110, 115, 115, 118, 118, 119, 119, 127, 127, 129, 129, 130, 130, 136, 136, 143, 143, 148, 148, 156, 156, 161, 161, 164, 164, 165, 165, 172, 172, 176, 176, 178, 178, 180, 180, 186, 186, 187, 187, 195, 195, 203, 203, 207, 207, 212, 212, 215, 215, 232, 232, 239, 239, 245, 245, 248, 248, 251, 251, 257, 257, 266, 266, 271, 271, 276, 276, 282, 282, 284, 284, 290, 290, 298, 298, 303, 303, 306, 306, 316, 316, 321, 321, 323, 323, 327, 327, 339, 339, 340, 340, 350, 350, 354, 354, 371, 371, 385, 385, 392, 392, 397, 397, 412, 412, 426, 426, 430, 430, 434, 434, 445, 445, 451, 451, 455, 455, 468, 468, 470, 470, 476, 476, 484, 484, 489, 489, 495, 495, 496, 496, 501, 501, 504, 504, 623, 623, 626, 626, 631, 631, 638, 638, 642, 642, 643, 643, 782, 782, 785, 785, 792, 792, 806, 806, 809, 809, 828, 828, 833, 833, 835, 835, 840, 840, 849, 849, 858, 858, 865, 865, 872, 872, 876, 876, 894, 894, 911, 911, 926, 926, 936, 936], "R": [-12, -12, -12, -12, 43, 43, 43, 43, 57, 57, 57, 57, 58, 58, 58, 58, 69, 69, 69, 69, 76, 76, 76, 76, 80, 80, 80, 80, 90, 90, 90, 90, 91, 91, 91, 91, 99, 99, 99, 99, 107, 107, 107, 107, 112, 112, 112, 112, 116, 116, 116, 116, 126, 126, 126, 126, 141, 141, 141, 141, 143, 143, 143, 143, 160, 160, 160, 160, 166, 166, 166, 166, 168, 168, 168, 168, 182, 182, 182, 182, 189, 189, 189, 189, 193, 193, 193, 193, 203, 203, 203, 203, 226, 226, 226, 226, 242, 242, 242, 242, 252, 252, 252, 252, 264, 264, 264, 264, 272, 272, 272, 272, 281, 281, 281, 281, 295, 295, 295, 295, 308, 308, 308, 308, 312, 312, 312, 312, 324, 324, 324, 324, 342, 342, 342, 342, 343, 343, 343, 343, 386, 386, 386, 386, 403, 403, 403, 403, 415, 415, 415, 415, 426, 426, 426, 426, 459, 459, 459, 459, 461, 461, 461, 461, 468, 468, 468, 468, 487, 487, 487, 487, 494, 494, 494, 494, 504, 504, 504, 504, 620, 620, 620, 620, 632, 632, 632, 632, 647, 647, 647, 647, 786, 786, 786, 786, 792, 792, 792, 792, 820, 820, 820, 820, 837, 837, 837, 837, 838, 838, 838, 838, 867, 867, 867, 867, 869, 869, 869, 869, 899, 899, 899, 899, 938, 938, 938, 938]}, "dispersion_cm-1": {"(ζ, 0, 0)": {"ζ = 0": [-5, -5, -5, 0, 0, 0, 27, 27, 51, 51, 52, 61, 61, 61, 63, 63, 64, 64, 65, 72, 73, 74, 74, 79, 81, 81, "…", 903, 905, 905, 925, 928, 928, 938], "ζ = 1/4*": [-20, -5, 9, 16, 25, 29, 35, 38, 43, 51, 54, 59, 60, 60, 63, "…", 909, 925, 927, 932, 938], "ζ = 1/2": [-16, -16, -7, -7, 30, 30, 45, 45, 51, 51, 53, 53, 58, 58, 65, 65, 68, 68, 71, 71, 74, 74, 78, 78, 79, 79, 82, 82, 85, 85, "…", 876, 876, 894, 894, 911, 911, 926, 926, 936, 936]}, "(ζ, ζ, 0)": {"ζ = 0": [-5, -5, -5, 0, 0, 0, 27, 27, 51, 51, 52, 61, 61, 61, 63, 63, 64, 64, 65, 72, 73, 74, 74, 79, 81, 81, "…", 903, 905, 905, 925, 928, 928, 938], "ζ = 1/4*": [-23, -20, 8, 23, 29, 34, 38, 40, 46, 50, 55, 57, 59, 60, 63, "…", 910, 925, 927, 935, 939], "ζ = 3/8*": [-27, -18, -11, 15, 24, 25, 44, 46, 50, 54, 54, 57, 60, 63, 63, "…", 911, 927, 927, 938, 939], "ζ = 1/2": [-22, -22, -17, -17, 26, 26, 42, 42, 54, 54, 59, 59, 62, 62, 65, 65, 69, 69, 71, 71, 77, 77, 79, 79, 81, 81, 83, 83, 86, 86, "…", 874, 874, 893, 893, 911, 911, 928, 928, 940, 940]}, "(ζ, ζ, ζ)": {"ζ = 0": [-5, -5, -5, 0, 0, 0, 27, 27, 51, 51, 52, 61, 61, 61, 63, 63, 64, 64, 65, 72, 73, 74, 74, 79, 81, 81, "…", 903, 905, 905, 925, 928, 928, 938], "ζ = 1/4*": [-25, -22, -16, 22, 37, 38, 39, 47, 48, 51, 51, 55, 60, 63, 65, "…", 908, 927, 929, 937, 940], "ζ = 7/24*": [-26, -20, -19, 23, 33, 37, 40, 49, 49, 51, 53, 56, 60, 63, 65, "…", 907, 930, 931, 938, 940], "ζ = 1/2": [-12, -12, -12, -12, 43, 43, 43, 43, 57, 57, 57, 57, 58, 58, 58, 58, 69, 69, 69, 69, 76, 76, 76, 76, 80, 80, 80, 80, 90, 90, 90, 90, 91, 91, 91, 91, 99, 99, 99, 99, 107, 107, 107, 107, 112, 112, 112, 112, 116, 116, 116, 116, 126, 126, 126, 126, 141, 141, 141, 141, "…", 838, 838, 838, 838, 867, 867, 867, 867, 869, 869, 869, 869, 899, 899, 899, 899, 938, 938, 938, 938]}}, "density_of_states": {"bin_width_cm-1": 50, "percent_of_modes": [3, 13, 11, 10, 6, 8, 8, 4, 5, 8, 2, 0, 5, 0, 0, 3, 6, 4, 3], "percent_imaginary": 1.2}, "mean_frequency_cm-1": null, "zero_point_energy_meV_per_atom": null, "vibrational_entropy_J_per_K_mol_atoms": null, "isochoric_heat_capacity_J_per_K_mol_atoms": null}, "structure": {"cell": {"a": 9.854}, "sites": [["K", "4a", 0.0646, 0.0646, 0.0646], ["K", "4a", 0.2965, 0.2965, 0.2965], ["Mg", "4a", 0.5845, 0.5845, 0.5845], ["Mg", "4a", 0.8523, 0.8523, 0.8523], ["Be", "12b", 0.0406, 0.7288, 0.1267], ["F", "12b", 0.0022, 0.5806, 0.1526], ["F", "12b", 0.0176, 0.809, 0.2595], ["F", "12b", 0.0215, 0.9463, 0.7985], ["F", "12b", 0.0766, 0.1886, 0.7397]], "relaxed_in": "r²SCAN", "starting_structure": "a measured one from the Crystallography Open Database"}, "ground_state": {"method": "r²SCAN", "program": "our DFT code", "energy_above_hull_meV_per_atom": 1, "magnetic_order": "none"}, "notes_on_the_results": {"notes": ["There are imaginary modes at 4 of the 4 wavevectors that were calculated. The lowest calculated mode is 22i cm⁻¹ at M. It has 89% of its kinetic energy on F. F moves furthest. So the crystal would probably distort at 0 K, unless zero-point motion prevents it. Heat can make such a structure stable, which harmonic phonons can't show.", "The sums over the modes don't count as values, since they need every mode to be real. With every imaginary mode, which is 1.2% of all, taken as a real one of the same size, the sums over the zone give a mean frequency of 354 cm⁻¹, a zero-point energy of 65.9 meV per atom, and at 298 K an entropy of 23.8 and a heat capacity of 19.0 J/(K·mol of atoms). The lowest gap in the spectrum runs from 506 to 619 cm⁻¹."]}, "run_times": {"this_property": ["Our DFT code, r²SCAN single point, 172 runs: from 10 s (76 atoms, 16 k-points) to 2.1 min (152 atoms, 8 k-points) on 16 vCPUs, summing to 2.8 h.", "Our DFT code, r²SCAN DFPT permittivity and Born charges with their ground state (76 atoms, 3×3×3 k-mesh, further k-points of its own for the field's response): 67 s on 16 vCPUs (Intel Xeon).", "phonopy, phonon spectrum and thermal properties from given force constants (76 atoms): 16 s on 4 vCPUs (AMD EPYC).", "phonopy, phonon density of states from given force constants (76 atoms): 5 s on 4 vCPUs (AMD EPYC).", "phonopy, phonon dispersion from given force constants (76 atoms): 5 s on 4 vCPUs (AMD EPYC).", "Together these used 45 vCPU-hours."]}}